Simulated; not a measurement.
{"formula": "Ti3V5O16", "space_group": "Cm", "property": "magnetic ordering temperature, exchange couplings and magnons", "method": {"name": "r²SCAN+U (U = 1.4 eV on Ti and 1 eV on V) fit to collinear orders' energies, with a classical Monte Carlo", "program": "The DFT code and UppASD 6.0.2", "known_error": "On oxides and fluorides with a U it was mostly too low, and came within a quarter of the measured ordering temperature for 7 of 9 in our first test but only 1 of 11 in a second, where it gave 0.1 to 2 times the measured one, and it was far too high for a ferromagnetic iodide."}, "notes": ["The couplings are from the energies of collinear orders, with the relaxed crystal held. 23 runs were made, in cells of up to 48 atoms. The k-meshes have 40 to 75 points.", "The Curie–Weiss temperature is much rougher than an ordering temperature, and can have the wrong sign where couplings compete.", "A coupling's neighbours are the number of such pairs that an atom of its first site has, on average.", "With the same couplings, quantum spins S would have mean-field and Curie–Weiss temperatures (S + 1)/S times as large as these classical ones.", "With a U the couplings and magnons may still be too strong. Classical spins order too low, which can hide that in the temperature.", "An element's sites are numbered as they come in the structure.", "The remaining notes are on the crystal's structure and ground state.", "r²SCAN+U can choose the wrong magnetic order, or give one to a crystal that really has none.", "A U can give moments to a compound with one d electron that really has none, as it does the metal SrVO₃, and VO₂, whose ions really pair."], "caution": "Some of these results are doubtful; see the notes after them.", "structure": {"cell": {"a": 10.065, "b": 5.903, "c": 8.844, "beta": 90.06}, "sites": [["Ti", "2a", 0, 0, 0], ["Ti", "4b", 0.0727, 0.2489, 0.4904], ["V", "2a", 0.3281, 0, 0.4883], ["V", "2a", 0.4974, 0, 0.2101], ["V", "2a", 0.8193, 0, 0.7108], ["V", "4b", 0.2522, 0.2495, 0.9837], ["O", "2a", 0.1586, 0, 0.3869], ["O", "2a", 0.1657, 0, 0.8862], ["O", "2a", 0.3439, 0, 0.095], ["O", "2a", 0.4938, 0, 0.603], ["O", "2a", 0.6345, 0, 0.3569], ["O", "2a", 0.6857, 0, 0.8599], ["O", "2a", 0.8321, 0, 0.1004], ["O", "2a", 0.989, 0, 0.5984], ["O", "4b", 0.0855, 0.2564, 0.0951], ["O", "4b", 0.2491, 0.2583, 0.5955], ["O", "4b", 0.398, 0.2876, 0.8613], ["O", "4b", 0.4197, 0.2086, 0.3596]], "relaxed_in": "r²SCAN+U (U = 1.4 eV on Ti and 1 eV on V)", "starting_structure": "a calculated one from the Alexandria database"}, "values": {"curie_temperature_K": 58, "mean_field_temperature_K": 100, "curie_weiss_temperature_K": 96, "model_keeps_the_order": true, "magnon_bandwidth_meV": 102, "spin_wave_stiffness_meV_Å2": 84, "exchange_stiffness_pJ_per_m": 0.64, "mean_spins_with_what_they_induce_μB": {"V1": 1.0, "V2": 1.0, "V3": 1.0, "V4": 1.0}, "chief_couplings": [{"pair": "V3–V4", "distance_Å": 2.91, "neighbours": 2, "J_meV": 4.8}, {"pair": "V4–V4", "distance_Å": 2.95, "neighbours": 1, "J_meV": 4.3}, {"pair": "V1–V2", "distance_Å": 2.99, "neighbours": 1, "J_meV": 14.2}, {"pair": "V2–V4", "distance_Å": 3.5, "neighbours": 2, "J_meV": 4.4}, {"pair": "V2–V4", "distance_Å": 3.58, "neighbours": 2, "J_meV": 3.5}, {"pair": "V2–V4", "distance_Å": 5.45, "neighbours": 2, "J_meV": 1.2}, {"pair": "V1–V3", "distance_Å": 3.55, "neighbours": 2, "J_meV": 6.4}, {"pair": "V1–V4", "distance_Å": 4.76, "neighbours": 2, "J_meV": 0.8}, {"pair": "V2–V3", "distance_Å": 5.48, "neighbours": 1, "J_meV": 1.2}]}, "ground_state": {"method": "r²SCAN+U", "program": "dft", "energy_above_hull_meV_per_atom": 124, "magnetic_order": "ferromagnetic"}, "notes_on_the_results": {"notes": ["They are fitted to E = −Σ J e·e over pairs of unit vectors, so a positive J favours parallel spins. There are 16 couplings, out to 5.5 Å, which take in those of longer bonds. Of the couplings, 7 are too small to tell from none, and taken as none. The fit misses the energies by 0.42 meV per spin, where those energies span 22 meV per spin. With only 7 of the couplings it misses by 0.60, so the others may be standing in for something else, and the results are rough.", "All of one atom's couplings add up to: V1 +28.5, V2 +33.5, V3 +23.7, V4 +19.0 meV.", "In the model this order is stable against every small turn, so no spiral, canting or other order lies lower.", "The magnons are from linear spin-wave theory without anisotropy. Their stiffness is the geometric mean of three principal values that run from 45 to 130 meV Å².", "The remaining notes are on the crystal's structure and ground state.", "Started from a learned potential's guess instead, DFT relaxes the crystal into another form, with space group P1 and 11.05 Å³ per atom, which is 6 meV per atom lower, and which the energy above the hull doesn't count."]}, "run_times": {"this_property": ["r²SCAN+U single point, 23 runs (spin-polarised): from 19 s (24 atoms, 75 k-points) to 1.9 min (48 atoms, 40 k-points) on 16 vCPUs (AMD EPYC), summing to 21 min.", "UppASD, classical Heisenberg Monte Carlo temperature scan with the model's ground state and spin waves (5 spins and 15 couplings per cell, supercells of some thousands of spins): 26 s on 16 vCPUs (AMD EPYC).", "Together these used 5.7 vCPU-hours."]}}